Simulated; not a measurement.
{"formula": "LaMgAuP2", "space_group": "P3m1", "property": "lattice thermal conductivity", "of": {"temperature_K": 600}, "method": {"name": "the phonons' Boltzmann equation with three-phonon, four-phonon and isotope scattering, and wave-like tunnelling between branches, on forces from r²SCAN", "program": "The DFT code, phono3py 4.13 and FourPhonon 1.3, with our own scripts for the force constants", "known_error": "In our tests near 300 K, some in PBEsol, crystals that were too anharmonic for this method or had imaginary modes came out at 0.3 to 4 times the measured value."}, "notes": ["The crystal is taken as perfectly ordered, and any mixing of its elements on one kind of site, as in a solid solution, would usually lower the conductivity, and greatly if their masses differ widely.", "An element's sites are numbered in the order in which the structure lists them.", "Wavevectors q are in the reciprocal axes of the conventional cell.", "The values leave out spin–orbit coupling."], "caution": "Some of these results are doubtful; see the notes after them.", "structure": {"cell": {"a": 4.243, "c": 6.985}, "sites": [["La", "1a", 0, 0, 0], ["Mg", "1b", "1/3", "2/3", 0.4005], ["Au", "1c", "2/3", "1/3", 0.664], ["P", "1b", "1/3", "2/3", 0.7658], ["P", "1c", "2/3", "1/3", 0.2674]], "relaxed_in": "r²SCAN", "starting_structure": "a calculated one, made by putting other elements into a structure from the Materials Project or the Crystallography Open Database and relaxing it with the learned potential PET-OMat"}, "values": {"conductivity_W_per_m_K": null}, "ground_state": {"method": "r²SCAN", "program": "dft", "energy_above_hull_meV_per_atom": 0, "magnetic_order": "none"}, "notes_on_the_results": {"notes": ["The conductivity isn't settled, since at 600 K the calculated widths of its phonons are on average 12.5% of their frequencies, and we trust this perturbation theory only up to 8%. Without four-phonon scattering, whose calculated rates are unsure once they are so high, the mean width would be 7.4%. The fitted force constants give no imaginary phonon.", "The solution itself came to 0.79 W/(m K), as a mean over directions. That and the figures below may be far off, and count as no values. In our tests, crystals that were too anharmonic mostly came out at 0.4 to 0.9 times their measured conductivities, but CuI at 4 times. The force constants were fitted to the forces in 166 randomly displaced supercells, with Born charges found by perturbation theory with r²SCAN.", "By direction, the solution came to 0.95 W/(m K) in the plane of a and b, and 0.49 along c.", "The heat capacity is 1.86 MJ/(m³ K). In displacements as large as classical thermal motion's, the cubic forces are 29% of the harmonic ones. The strongest bonds set that figure, which says little of a loosely held atom. Over all the modes, most of which carry little heat, the phonons' widths are on average 12.5% of their frequencies, and would be 7.4% without four-phonon scattering. Four-phonon collisions make 30% of the scattering of those that carry the heat.", "Half of the heat is carried by phonons below 34 cm⁻¹, and nine tenths below 172, in a spectrum that reaches 362. Half is carried by free paths of over 4.1 nm, in modes that hold 0.78% of the heat capacity. Half is carried by phonons that are faster than 2.1 km/s, and half by those that live longer than 2.6 ps. These medians follow whichever modes still carry the heat, so more scattering can raise them.", "By frequency, in steps of 25 cm⁻¹ from zero, the shares of the heat are 36, 19, 2, 6, 6, 8, 14, 4, 0 and 0%, with 5% above 250. By branch, counted from the lowest at each wavevector, the first 6 carry 23, 22, 12, 3, 4 and 6%, and the other 9 together 31%.", "These are the 8 modes with the largest shares of the heat on this mesh of 2,601 wavevectors, each with its number of equivalent wavevectors, its frequency, speed and lifetime, and their joint share: branch 2 at q = (1/17, 0, 0), ×6, 15 cm⁻¹, 2.6 km/s, 38 ps, 6.4%; branch 1 at q = (1/17, 0, 0), ×6, 12 cm⁻¹, 2.3 km/s, 50 ps, 6.3%; branch 3 at q = (1/17, 0, 0), ×6, 25 cm⁻¹, 4.1 km/s, 11 ps, 4.6%; branch 1 at q = (1/17, 0, 1/9), ×6, 17 cm⁻¹, 2.2 km/s, 26 ps, 2.8%; branch 2 at q = (1/17, 0, 1/9), ×6, 20 cm⁻¹, 2.4 km/s, 21 ps, 2.6%; branch 2 at q = (0, 1/17, 1/9), ×6, 20 cm⁻¹, 2.4 km/s, 22 ps, 2.5%; branch 3 at q = (0, 0, 1/9), ×2, 23 cm⁻¹, 3.9 km/s, 15 ps, 2.0%; branch 1 at q = (1/17, 1/17, 0), ×6, 20 cm⁻¹, 2.1 km/s, 23 ps, 1.9%. The modes nearest Γ also stand for the longer waves that the mesh misses, so their shares, and those of the lowest frequencies, depend on the mesh. The four-phonon rates are sampled at random, so the lifetime and share of a mode that is scattered mostly that way can be far off.", "It would be 53% higher without four-phonon scattering, the same with one isotope of each element, and the same by relaxation times, which treat every collision as resisting the flow. Tunnelling between modes gives 19% of it, or 0.15 W/(m K), which is left out of the shares of the heat above. Our own correction for the longest sound waves, which phono3py's mesh samples poorly, gives 11% of the conductivity. In grains of 100 nm, whose walls scatter every phonon, it is 0.67 W/(m K), or 85% as much. That includes 0.15 W/(m K) of tunnelling, which was calculated again with the walls' scattering added to the modes' widths. Of the heat in those grains, tunnelling aside, half is carried below 82 cm⁻¹ and nine tenths below 184, and the lowest three branches carry 46%. With tunnelling, the conductivity within such a grain is 0.80 W/(m K) along a, 0.80 along b and 0.39 along c. Tunnelling isn't calculated again for the mean values without four-phonon scattering and with one isotope of each element, but is held at 0.15 W/(m K).", "By the fitted force constants, the lowest optical mode at Γ is 65 cm⁻¹, moving the atoms mostly perpendicular to c, with 51% of its kinetic energy on Au, 32% on La and 11% on P (10% on P2); and the lowest mode of the waves that double the cell, at A, is 31 cm⁻¹, moving the atoms mostly perpendicular to c, with 69% of its kinetic energy on Au and 21% on La. Under 40 cm⁻¹ the fit can be off by tens of cm⁻¹, and can hide a weak instability. A mode can be low because its atoms are heavy, so these shares needn't show which atom is held most loosely.", "At 600 K its phonons are strongly damped. Heat then also shifts their frequencies, which is left out, and can change the value by a third or more.", "A separate calculation of its harmonic spectrum, by frozen waves, found no imaginary mode at its own wavevectors.", "The remaining notes are on the crystal's structure and ground state.", "At its size, the gap in r²SCAN is typically 20 to 40% too narrow, by our tests, and can be under half the real one."]}, "run_times": {"this_property": ["Drawing of randomly displaced supercells: 1 s on 4 vCPUs (AMD EPYC).", "r²SCAN single point, 156 runs: from 9 s (20 atoms, 2×2×2 k-mesh) to 28 s (30 atoms, 12 k-points) on 4 vCPUs (AMD EPYC), summing to 46 min.", "r²SCAN single point, 14 runs (30 atoms): from 7 s (16 k-points) to 20 s (36 k-points) on 16 vCPUs (AMD EPYC), summing to 2.9 min.", "r²SCAN DFPT permittivity and Born charges with their ground state (5 atoms, 243 k-points, 576-point k-mesh for the density and further k-points of its own for the field's response): 1.7 min on 4 vCPUs (AMD EPYC).", "phono3py and FourPhonon, phonon Boltzmann transport with three-phonon scattering and randomly sampled four-phonon processes, after a fit of force constants to given forces (5 atoms, 2,601 three-phonon q-points): 3.5 min on 16 vCPUs (Intel Xeon).", "Together these used 4.9 vCPU-hours."]}}